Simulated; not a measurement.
{"formula": "V4Si2C", "space_group": "Pbam", "property": "orbital make-up of the electronic states", "method": {"name": "r²SCAN, with Löwdin's projections of the states", "program": "our DFT code", "known_error": "In our tests on 61 crystals, our DFT code and VASP agreed within 0.05 eV on a centre and 1 point on a share nine times in ten, but another choice of orbitals often changes a share by 10 to 60% of itself, and typically moves a centre by 0.1 eV, or by 0.3 for an early metal's d and 0.7 for a metal's p."}, "notes": ["Our DFT code projects the states on free atoms' orbitals, made orthogonal by Löwdin's method, and our own script averages over energy, so counts and shares are approximate.", "A shell's centre is the mean energy of the middle 80% of its filled states, over all its element's atoms, and its marks are the means around their 10% and 90% points. Its count includes its share of the bonds, so a formally empty shell has one too.", "Energies are from the Fermi level, and states are counted down to −17 eV. A shell may have gaps between its marks, so its centre is a mean and needn't be a level. Weight in a distant band can pull a mark far out, and the centre too.", "Densities of states are of both spins, and are converged to about 5%, except beside narrow peaks and in dips. Those at the Fermi level are averaged over about 0.1 eV, so beside a steep edge they take in its tail.", "The rest of the states lies in shells that aren't named, such as most elements' outer s, or in no orbital, as between the atoms. Most metals' empty p shells aren't projected on, so their neighbours' counts and shares take in part of that weight."], "structure": {"cell": {"a": 6.483, "b": 8.965, "c": 2.941}, "sites": [["V", "4g", 0.1806, 0.0798, 0], ["V", "4h", 0.1404, 0.7999, 0.5], ["Si", "4g", 0.0643, 0.3659, 0], ["C", "2b", 0, 0, 0.5]], "relaxed_in": "r²SCAN", "starting_structure": "a calculated one from the Alexandria database"}, "values": {"filled_shells": {"V 3d": {"electrons_per_atom": 4.0, "centre_eV": -2.13, "lower_mark_eV": -5.5, "upper_mark_eV": -0.5}, "Si 3p": {"electrons_per_atom": 2.9, "centre_eV": -3.65, "lower_mark_eV": -7.0, "upper_mark_eV": -1.7}, "C 2p": {"electrons_per_atom": 3.3, "centre_eV": -4.4, "lower_mark_eV": -5.7, "upper_mark_eV": -2.9}}, "states_at_the_fermi_level_per_eV_per_atom": 0.57, "mean_states_per_eV_per_atom_in_ranges_from_the_fermi_level": {"−1.5 to 0 eV": 0.74, "−0.3 to 0 eV": 0.52, "0 to 0.3 eV": 0.57, "0 to 1.5 eV": 0.74}, "shares_at_the_fermi_level_percent": {"V 3d": 90, "Si 3p": 5, "C 2p": 1, "the rest": 5}, "states_at_the_fermi_level_per_eV_per_atom_of_its_element": {"V 3d": 0.9, "Si 3p": 0.094, "C 2p": 0.037}}, "ground_state": {"method": "r²SCAN", "program": "our DFT code", "energy_above_hull_meV_per_atom": 97, "magnetic_order": "none"}, "notes_on_the_results": {"notes": ["Within 1.5 eV of the Fermi level the density of states, per eV and atom and averaged over about 0.1 eV, is highest (1.27) at the upper end of that range. Within 1.5 eV of the Fermi level it is lowest (0.47) at −0.25 eV."]}, "run_times": {"this_property": ["Our DFT code, r²SCAN single point with density of states (14 atoms, 288 k-points, 1,760-point k-mesh for the density of states): 31 s on 16 vCPUs (AMD EPYC)."]}}